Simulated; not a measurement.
{"formula": "Fe6CoPt5", "space_group": "Immm", "property": "electric field gradients and quadrupole couplings", "method": {"name": "r²SCAN", "program": "dft", "known_error": "These runs use the DFT code's usual PAW data, as the ground state did."}, "notes": ["The gradients are for atoms at rest. Vzz is the tensor's principal value of largest size. A coupling is the size of eQVzz/h, for the isotope's tabulated quadrupole moment Q (Stone, IAEA, INDC(NDS)-0833, 2021). A site's number counts its element's sites in the structure's order.", "Spin–orbit coupling is left out, which can move the gradients at and beside Pt. In our tests it moved some heavy elements' by next to nothing, and Bi's in Bi₂Se₃ by over half.", "The gradients are those of the magnetic state, whose order, uneven filling of the orbitals or slight distortion can give a site a gradient or an asymmetry that the structure's symmetry forbids. Where it makes a site's atoms differ, the largest is given. An NQR line leaves out the hyperfine field of that order, which would split it.", "The remaining notes are on the crystal's structure and ground state.", "r²SCAN puts the magnetic metals Cr, Fe and Co too low in energy beside many of their compounds, so one that has been made can seem unstable, most of all where that element is among its competing phases.", "r²SCAN can give a metal moments that are too large, or that the real one lacks, and can choose the wrong order."], "caution": "Some of these results are doubtful; see the notes after them.", "values": {"sites": {"Fe1": {"Vzz_1e21_V_per_m2": 3.68, "asymmetry": 0.06}, "Fe2": {"Vzz_1e21_V_per_m2": 0.58, "asymmetry": 0.84}, "Co": {"Vzz_1e21_V_per_m2": 1.5, "asymmetry": 0.42, "isotope": "59Co", "quadrupole_coupling_size_MHz": 15.3, "highest_NQR_line_MHz": 3.21}, "Pt1": {"Vzz_1e21_V_per_m2": 8.18, "asymmetry": 0.44, "Vzz_axis": "along b"}, "Pt2": {"Vzz_1e21_V_per_m2": 7.7, "asymmetry": 0.55, "Vzz_axis": "along b"}, "Pt3": {"Vzz_1e21_V_per_m2": 8.8, "asymmetry": 0.12, "Vzz_axis": "along b"}}}, "structure": {"cell": {"a": 3.897, "b": 7.197, "c": 11.609}, "sites": [["Fe", "4g", 0, 0.2389, 0], ["Fe", "8l", 0, 0.2579, 0.3398], ["Co", "2b", 0, 0.5, 0.5], ["Pt", "2c", 0.5, 0.5, 0], ["Pt", "4i", 0, 0, 0.1685], ["Pt", "4j", 0.5, 0, 0.3348]], "relaxed_in": "r²SCAN", "starting_structure": "a calculated one from the Alexandria database"}, "ground_state": {"method": "r²SCAN", "program": "dft", "energy_above_hull_meV_per_atom": 41, "magnetic_order": "ferromagnetic"}, "notes_on_the_results": {"notes": ["By Löwdin's projections in the DFT code, Pt1's d orbitals hold 9.07 electrons, and dxy + dx²−y² − (dxz + dyz)/2 − dz² is −0.05, with z along the axis of Vzz; Pt2's d orbitals hold 9.08 electrons, and dxy + dx²−y² − (dxz + dyz)/2 − dz² is −0.03, with z along the axis of Vzz; Pt3's d orbitals hold 9.07 electrons, and dxy + dx²−y² − (dxz + dyz)/2 − dz² is −0.05, with z along the axis of Vzz. These counts move charge from anions to cations, so they compare only between sites with like neighbours, and to about 0.03 electron. A positive imbalance makes Vzz more positive, but uneven p orbitals, which aren't counted, often outweigh it.", "The gradient at Pt1, Pt2 and Pt3 is what is left of large parts that cancel.", "At Fe1, Fe2 and Co, a coarser mesh of k-points may change the gradient by up to a quarter, or by 0.04 × 10²¹ V/m² where it is small.", "We haven't compared a gradient at Pt1, Pt2 and Pt3 with measurement, so the known error doesn't cover it.", "Where the asymmetry is near 1, Vzz's sign and axis say little."]}, "run_times": {"this_property": ["r²SCAN single point with electric field gradients (12 atoms, 1,152 k-points, spin-polarised): 3.6 min on 16 vCPUs (Intel Xeon).", "r²SCAN single point with electric field gradients on a coarser k-mesh as a check (12 atoms, 540 k-points, spin-polarised): 3.8 min on 4 vCPUs (Intel Xeon).", "r²SCAN single point (12 atoms, 540 k-points, spin-polarised): 54 s on 16 vCPUs (AMD EPYC).", "Together these used 88 vCPU-minutes."]}}